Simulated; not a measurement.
{"formula": "BiZnO2F", "space_group": "P4mm", "property": "Seebeck coefficient against doping and temperature", "of": {"carriers": "electrons"}, "method": {"name": "Boltzmann equation at a constant relaxation time, on r²SCAN's bands with spin–orbit coupling", "program": "The DFT code and BoltzTraP2 26.3.1", "known_error": "In our only tests with gaps over 1 eV in r²SCAN, on three oxides and TiCoSb, whose gaps reach 2.2 eV, it fell short of all 14 measured coefficients, typically by a third."}, "notes": ["BoltzTraP2 interpolated the bands from 207 k-points that symmetry leaves distinct, and misses further points near the edges by about 1 meV.", "Each mass is that of one parabolic band with as many electrons and the same conductivity or Seebeck coefficient.", "The values without an axis are for grains of all orientations side by side.", "While one sign of carrier conducts, the coefficient depends on how the relaxation time changes with energy, and not on its length. The second set of values has scattering in proportion to the density of states, which in doped crystals missed measurements by more, nearly always falling short, and sometimes had the wrong sign.", "The highest power factor is sought among the dopings of 10¹⁷ to 10²¹ per cm³ that give the coefficient the carriers' own sign, and leave the Fermi level within 0.5 eV of the gap.", "Doping only moves the Fermi level in the static crystal's bands, which is crude at 10²¹ per cm³. Phonon drag and polarons are left out, and whether the crystal can be so doped or so heated isn't calculated.", "The remaining notes are on the crystal's structure and ground state.", "The gap of an oxide of Zn, Cd, In or tetravalent Sn in r²SCAN is often half the real one.", "With spin–orbit coupling a gap in r²SCAN is usually too narrow, so it needn't be nearer the real one than the gap without."], "caution": "Some of these results are doubtful; see the notes after them.", "structure": {"cell": {"a": 3.823, "c": 4.951}, "sites": [["Bi", "1a", 0, 0, 0], ["Zn", "1b", 0.5, 0.5, 0.3766], ["O", "2c", 0.5, 0, 0.2331], ["F", "1b", 0.5, 0.5, 0.7693]], "relaxed_in": "r²SCAN", "starting_structure": "a calculated one from the Open Quantum Materials Database"}, "values": {"net_doping_per_cm3": [1e+18, 1e+19, 1e+20, 1e+21], "seebeck_coefficient_microvolt_per_K": {"300 K": [-412, -217, -64, null], "600 K": [-491, -295, -116, null], "900 K": [-539, -343, -157, null]}, "seebeck_coefficient_with_scattering_by_density_of_states_microvolt_per_K": {"300 K": [-390, -195, -43, null], "600 K": [-458, -260, -84, null], "900 K": [-499, -302, -117, null]}, "seebeck_coefficient_by_axis_microvolt_per_K": {"a": {"300 K": [-418, -223, -66, null], "600 K": [-498, -301, -120, null], "900 K": [-545, -348, -161, null]}, "c": {"300 K": [-401, -205, -57, null], "600 K": [-476, -280, -106, null], "900 K": [-525, -328, -145, null]}}, "conductivity_over_relaxation_time_1e18_per_ohm_m_s": {"300 K": [0.048, 0.49, 5.5, null], "600 K": [0.051, 0.52, 5.4, null], "900 K": [0.053, 0.53, 5.4, null]}, "conductivity_over_relaxation_time_by_axis_1e18_per_ohm_m_s": {"a": {"300 K": [0.048, 0.49, 5.9, null], "600 K": [0.054, 0.54, 6.0, null], "900 K": [0.057, 0.57, 6.0, null]}, "c": {"300 K": [0.049, 0.49, 4.5, null], "600 K": [0.047, 0.47, 4.4, null], "900 K": [0.045, 0.45, 4.2, null]}}, "undoped_seebeck_coefficient_microvolt_per_K": {"900 K": -306}, "undoped_seebeck_coefficient_with_scattering_by_density_of_states_microvolt_per_K": {"900 K": -725}, "undoped_seebeck_coefficient_by_axis_microvolt_per_K": {"a": {"900 K": -175}, "c": {"900 K": -827}}, "undoped_conductivity_over_relaxation_time_1e18_per_ohm_m_s": {"900 K": 0.0022}, "undoped_conductivity_over_relaxation_time_by_axis_1e18_per_ohm_m_s": {"a": {"900 K": 0.0026}, "c": {"900 K": 0.0013}}, "undoped_carriers_of_each_sign_per_cm3": {"900 K": 2.9e+16}, "fermi_level_above_the_conduction_band_bottom_eV": {"300 K": [-0.07, 0.0, 0.16, null], "600 K": [-0.17, -0.05, 0.14, null], "900 K": [-0.3, -0.12, 0.12, null]}, "conductivity_mass_in_electron_masses": {"300 K": [0.59, 0.58, 0.52, null], "600 K": [0.55, 0.54, 0.52, null], "900 K": [0.53, 0.53, 0.52, null]}, "seebeck_mass_in_electron_masses": {"300 K": [0.53, 0.52, 0.47, null], "600 K": [0.49, 0.49, 0.47, null], "900 K": [0.48, 0.48, 0.47, null]}, "highest_power_factor_over_relaxation_time_1e10_W_per_m_K2_s": {"300 K": 2.7, "600 K": 7.4, "900 K": 13}, "doping_at_that_power_factor_per_cm3": {"300 K": 3e+19, "600 K": 8e+19, "900 K": 1e+20}, "seebeck_coefficient_at_that_power_factor_microvolt_per_K": {"300 K": -136, "600 K": -132, "900 K": -133}, "gap_of_these_bands_eV": 1.34}, "ground_state": {"method": "r²SCAN", "program": "dft", "energy_above_hull_meV_per_atom": 27, "magnetic_order": "none"}, "notes_on_the_results": {"notes": ["The bands have a gap of 1.34 eV, against a gap of 1.54 eV without spin–orbit coupling.", "Within 0.3 eV of their bottom, the conduction bands have minima at a point near k = (0.02, 0.02, 0.5) (one valley, in one spin–orbit branch). Here k is in the reciprocal axes of the conventional cell. Valleys with a barrier of under 15 meV between them count as one. Where the coupling parts the spins, a valley that is named for a point may lie beside it.", "The undoped values hang on the gap, and the coefficient above all on the assumption that electrons and holes have the same relaxation time. At 900 K they hold only for a perfect crystal, since a real one's defects can outnumber so few carriers. At 300 and 600 K the gap is too wide for the sums to give them.", "A null Seebeck coefficient at one doping is where the Fermi level would lie over 0.5 eV beyond the gap, which wasn't calculated."]}, "run_times": {"this_property": ["r²SCAN+SOC single point with band energies, 3 runs (5 atoms, 150 k-points): from 12 s (bands at 60 k-points) to 26 s (bands at 69 k-points) on 4 vCPUs (Intel Xeon), summing to 52 s.", "r²SCAN+SOC single point with band energies (5 atoms, 150 k-points, bands at 111 k-points): 10 s on 16 vCPUs (Intel Xeon).", "BoltzTraP2, band interpolation and Boltzmann transport (5 atoms, 4 bands, 207 irreducible k-points): 16 s on 4 vCPUs (AMD EPYC).", "BoltzTraP2, band interpolation and search for valleys (5 atoms, 4 bands, 207 irreducible k-points): 12 s on 4 vCPUs (AMD EPYC).", "Together these used 8.0 vCPU-minutes."]}}